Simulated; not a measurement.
{"formula": "Sr2AlUS6", "space_group": "P2_1/c", "property": "Bader charges", "method": {"name": "r²SCAN, with Bader's analysis of the density", "program": "our DFT code", "known_error": "In our tests on over 100 crystals, our DFT code's and VASP's mean charges of an element differed by 0.01 e in the median, and by about 0.3 e at most, in perchlorates, where our DFT code's match a calculation with all the electrons."}, "notes": ["A Bader charge is not an oxidation state: in a salt it's usually smaller, and in an alloy it also counts how the atoms share the space.", "Our own script averages the atoms' charges, and gives any maximum of the density on a bond between two like atoms of a non-metal or metalloid to those atoms.", "The values leave out spin–orbit coupling.", "The remaining notes are on the crystal's structure and ground state.", "A partly filled 5f shell has several states in r²SCAN, and a calculation can end in one that is up to 0.1 eV per atom above the lowest, with another gap and another ranking of the magnetic orders.", "The ground state's moments on uranium are the spins alone, without the orbital moments that spin–orbit coupling brings. The real moments on uranium, and their order, may be quite different, or they may vanish.", "r²SCAN puts the filled 5f levels of uranium too high and the empty ones too low, so the real gap may be much wider than r²SCAN's.", "With spin–orbit coupling a gap in r²SCAN is usually too narrow, so it needn't be nearer the real one than the gap without.", "r²SCAN can choose the wrong magnetic order, or give one to a crystal that really has none."], "structure": {"cell": {"a": 6.769, "b": 7.055, "c": 11.795, "beta": 124.49}, "sites": [["Sr", "4e", 0.2263, 0.0699, 0.7469], ["Al", "2a", 0, 0, 0], ["U", "2d", 0.5, 0, 0.5], ["S", "4e", 0.1463, 0.21, 0.4555], ["S", "4e", 0.2483, 0.6928, 0.4562], ["S", "4e", 0.3267, 0.0154, 0.2399]], "relaxed_in": "r²SCAN", "starting_structure": "a calculated one from the Alexandria database"}, "values": {"mean_charges_e": {"Sr": 1.57, "Al": 2.36, "U": 2.15, "S": -1.28}, "mean_basin_volumes_Å3": {"Sr": 18.9, "Al": 4.8, "U": 18.1, "S": 28.6}}, "ground_state": {"method": "r²SCAN", "program": "our DFT code", "energy_above_hull_meV_per_atom": 46, "magnetic_order": "antiferromagnetic"}, "run_times": {"this_property": ["Our DFT code, r²SCAN single point with Bader charges (20 atoms, 90 k-points, spin-polarised): 1.8 min on 16 vCPUs (Intel Xeon)."]}}